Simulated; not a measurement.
{"formula": "FeCO3", "space_group": "R-3c", "property": "how the gap and the moments change with volume and pressure", "method": {"name": "a calculation under pressure, starting from the crystal as relaxed in rev-vdW-DF2", "program": "VASP 6.6.1", "run_in": "rev-vdW-DF2", "as_run": ["VASP calculated the response to pressure, in rev-vdW-DF2."], "in_general": "The crystal is held at 2% less and more volume, or 1% if its gap is narrow, with its shape and atoms relaxed, in the ground state's own method and magnetic order. The gap is that method's own, and not a hybrid's. No slope counts where the two sides differ widely, as when another band edge or spin state takes over. Our DFT code, VASP or ABINIT gives each cell's forces, stress, moments and levels. Our own scripts choose the cells, relax their atoms outside our DFT code, correct VASP's stress for its cutoff and take differences."}, "structure": {"cell": {"a": 4.689, "c": 15.131}, "sites": [["Fe", "6b", 0, 0, 0], ["C", "6a", 0, 0, 0.25], ["O", "18e", 0.2765, 0, 0.25]], "relaxed_in": "rev-vdW-DF2", "starting_structure": "a measured one from the Crystallography Open Database"}, "values": {"gap's_slope_with_the_logarithm_of_the_volume_in_eV": null, "gap's_slope_with_pressure_in_meV_per_GPa": null, "least_direct_gap's_slope_with_the_logarithm_of_the_volume_in_eV": null, "growth_of_the_moments_for_1%_more_volume_in_%": null, "bulk_modulus_under_hydrostatic_pressure_in_GPa": null}, "notes_on_the_results": {"notes": ["VASP calculated the response to pressure, in rev-vdW-DF2.", "Under pressure: no result. A strained cell's calculation didn't finish."]}, "run_times": {"this_calculation": ["The learned potential PET-OMat, finite-difference Hessian to precondition DFT's relaxation, 2 runs (20 atoms): 8 to 9 s each on 4 vCPUs (Intel Xeon).", "VASP, rev-vdW-DF2 relaxation in a fixed cell (20 atoms, 200 k-points, spin-polarised, 2 steps): 16 min on 32 vCPUs (AMD EPYC).", "VASP, rev-vdW-DF2 relaxation in a fixed cell, unfinished (20 atoms, 200 k-points, spin-polarised): 10 h on 32 vCPUs (AMD EPYC).", "Together these used 329 vCPU-hours."]}}